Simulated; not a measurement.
{"formula": "AuZnGe", "space_group": "F-43m", "property": "plasma frequency and Fermi velocity", "method": {"name": "r²SCAN", "program": "The DFT code and BoltzTraP2 26.3.1", "known_error": "In our tests on 28 metals, its plasma frequencies missed the measured ones by 13% in the median and were mostly too high, most of all in the magnets Fe and FeSn, at 1.7 and 2.6 times the measured."}, "notes": ["BoltzTraP2 interpolated the bands from 120 irreducible k-points. The sums over the Fermi surface are at 300 K, without spin–orbit coupling. The plasma frequency is Drude's, unscreened. All electrons are taken to have one mean free path λ, which isn't calculated. Correlations that make electrons heavier are left out."], "values": {"plasma_frequency_eV": 7.21, "rms_fermi_velocity_1e5_m_per_s": 11.7, "resistivity_times_mean_free_path_1e-16_ohm_m2": 11.4}, "structure": {"cell": {"a": 6.076}, "sites": [["Au", "4a", 0, 0, 0], ["Zn", "4c", 0.25, 0.25, 0.25], ["Ge", "4d", 0.75, 0.75, 0.75]], "relaxed_in": "r²SCAN", "starting_structure": "a calculated one from the Alexandria database"}, "ground_state": {"method": "r²SCAN", "program": "dft", "energy_above_hull_meV_per_atom": 97, "magnetic_order": "none"}, "notes_on_the_results": {"notes": ["On their own k-mesh, these sums have 0.27 states per eV and atom at the Fermi level."]}, "run_times": {"this_property": ["r²SCAN single point with band energies, 3 runs (3 atoms, 9×9×9 k-mesh): from 6 s (bands at 56 k-points) to 12 s (bands at 320 k-points) on 4 vCPUs (AMD EPYC), summing to 25 s.", "BoltzTraP2, band interpolation and Boltzmann transport, 2 runs (3 atoms, 3 bands): 6 s (56 irreducible k-points) and 6 s (120 irreducible k-points) on 4 vCPUs (Intel Xeon).", "Together these used 2.5 vCPU-minutes."]}}